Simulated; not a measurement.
{"formula": "Sr2Co2O5", "space_group": "Cm", "property": "effective masses", "method": {"name": "r²SCAN+U without spin–orbit coupling or phonons, as the bare bands' conductivity masses, averaged over each edge's carriers at 300 K", "program": "The DFT code and BoltzTraP2 26.3.1"}, "notes": ["A carrier's mass is the harmonic mean over directions.", "The distance to the next band is the least at one k-point, among the states within 0.1 eV of the edge.", "A density-of-states mass is that of one band with both spins which would hold as many carriers.", "The moments are held in their order, which a real crystal may have lost at 300 K. Another order, even of nearly the same energy, can halve or double a heavy mass.", "These masses can depend strongly on the U, and with the same U two codes differed by a quarter in one of our tests. Real carriers in such a crystal may hop as small polarons, which are left out.", "Coordinates of k are in the reciprocal axes of the conventional cell.", "The remaining notes are on the crystal's structure and ground state.", "In our tests on oxides, the gap in r²SCAN with a U missed measured ones by 0.5 eV on average, and was about as often too wide as too narrow.", "r²SCAN+U can choose the wrong magnetic order, or give one to a crystal that really has none."], "caution": "Some of these results are doubtful; see the notes after them.", "values": {"electron_mass_mₑ": 12, "electron_masses_by_direction_mₑ": {"along b": 9.4, "at 11° from a": 12, "at 11° from the normal to the ab plane": 19}, "electron_density_of_states_mass_mₑ": 12, "effective_density_of_conduction_states_at_300_K_per_cm3": 1.1e+21, "conduction_bottom_at": "near k = (0, 0.42, 0.5)", "distance_to_the_next_conduction_band_of_its_spin_eV": 0.0, "distance_to_the_conduction_bottom_of_the_other_spin_eV": 0.03, "hole_mass_mₑ": 3.1, "hole_masses_by_direction_mₑ": {"along b": 2.0, "at 4° from the normal to the bc plane": 2.8, "at 4° from c": 9.0}, "hole_density_of_states_mass_mₑ": 2.7, "effective_density_of_valence_states_at_300_K_per_cm3": 1.1e+20, "valence_top_at": "zone-boundary point k = (0, 1, 0)", "distance_to_the_next_valence_band_of_its_spin_eV": 0.37, "distance_to_the_valence_top_of_the_other_spin_eV": 0.16}, "structure": {"cell": {"a": 8.006, "b": 7.677, "c": 5.596, "beta": 133.46}, "sites": [["Sr", "4b", 0, 0.2483, 0], ["Co", "2a", 0.0394, 0, 0.5343], ["Co", "2a", 0.4659, 0, 0.4494], ["O", "2a", 0.2402, 0, 0.9932], ["O", "2a", 0.3071, 0, 0.5817], ["O", "2a", 0.7589, 0, 0.6625], ["O", "4b", 0.4299, 0.2834, 0.3896]], "relaxed_in": "r²SCAN+U (U = 2.3 eV on Co)", "starting_structure": "a calculated one from the Materials Project"}, "ground_state": {"method": "r²SCAN+U", "program": "dft", "energy_above_hull_meV_per_atom": 57, "magnetic_order": "ferrimagnetic"}, "notes_on_the_results": {"notes": ["HSE06 puts the conduction bottom at zone-boundary point k = (0.5, 0.5, 0), so the electrons' masses may differ from these.", "The gap of these bands, 2.05 eV, is well under HSE06's, 3.42, but HSE06 can overstate the gaps of such compounds, so either may be the nearer.", "The remaining notes are on the crystal's structure and ground state.", "The crystal's relaxation began in space group P1 with 9 atoms in the primitive cell, and ended within 0.03 Å of the higher symmetry of space group Cm.", "Another structure of this formula, one from the Materials Project in space group Pnma, lies 55 meV per atom below the crystal.", "Its opposed Co moments are equal, as in an antiferromagnet, and it counts as ferrimagnetic only because no symmetry relates their sites."], "on_the_method": {"known_error": "We have no test on magnets or on bands as narrow as its electrons' and holes', whose masses depend strongly on the functional and the U, and whose real carriers often hop as small polarons."}}, "run_times": {"this_property": ["r²SCAN+U single point with band energies, 6 runs (9 atoms, 7×7×7 k-mesh, spin-polarised): from 21 s (bands at 1 k-point) to 45 s (bands at 320 k-points) on 16 vCPUs (AMD EPYC), summing to 3.3 min.", "BoltzTraP2, band interpolation and Boltzmann transport (9 atoms, 9 bands, 800 irreducible k-points): 23 s on 4 vCPUs (AMD EPYC).", "Together these used 55 vCPU-minutes."]}}